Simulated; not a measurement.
{"material": "amorphous Nb₂₁Hf₁₂Te₆₇ oxide", "family": "optical oxide films and glasses", "design": {"base": "Te", "second": "Hf", "second_percent": 12, "third": "Nb", "third_percent": 21, "fourth": null, "fourth_percent": 0}, "nominal_atomic_percent": {"Hf": 3.86, "Nb": 6.76, "O": 67.79, "Te": 21.58}, "method": "The learned potential PET-MAD-S 1.6 cooled 6 melts of about 99 atoms (starting temperature 2600 to 3000 K) at 58 to 66 K/ps, with its pressure corrected to DFT's, to 45% of their starting temperature, and then to 300 K in a few ps. r²SCAN+rVV10 then relaxed each glass's atoms and volume at 0 K. Springs kept the hot anions from pairing. So fast a quench leaves more disorder than a real glass has, and the composition may really crystallise or unmix. VASP then calculated the cells in r²SCAN+rVV10 at one k-point, without spin. A cell counts as relaxed if no force is over 0.15 eV/Å. A learned potential proposes how the ions follow a strain or a field, and directions in which it slides are pinned. That can leave one cell's modulus a fifth too high. The moduli are Voigt's averages, an upper bound. Neighbours are counted within 1.32 times the cation's usual distance to its three nearest anions, and their means are over the cations. The mean bond length averages each kind of bond's median. The formation energy is from the elements' crystals and molecules, whose runs had their own cutoff and k-meshes, with no correction. The electrons' responses are plain r²SCAN's. The spectrum is of independent electrons on a finer mesh, with the empty bands raised by HSE06's shift. Tauc's line is fitted where α is 30,000 to 200,000 per cm, and no gap is given where it ends well below the cells' lowest transitions. The index is at 633 nm, from ε∞ in a finite field, with that spectrum's dispersion.", "check_against_measurements": {"summary": "Against measurements on dense films and bulk glasses of oxides and oxynitrides, this method's mean error, and its root-mean-square error in a change, were: density 1% low and 5% (45 cases); Young's modulus 18% low and 21% (29 cases); index 1% high and 3% (34 cases); dielectric constant κ 3% low and 37% (76 cases); Tauc gap 13% low and 23% (31 cases, and 1 with no value). Over amorphous materials of all sorts, they were 1% high and 2% for 50 bond lengths, and 1% high and 13% for 53 coordination numbers. No formation energy or thermal conductivity was compared.", "properties": {"density": {"bar": "met", "least_change_taken_as_resolved": "12%"}, "Young's modulus": {"bar": "missed, with an error in a change of 21% (23% among films), against a bar of 11% and 64% for predicting no change", "least_change_taken_as_resolved": "26%"}, "refractive index": {"bar": "missed, with an error in a change of 4.1% among films, against a bar of 3.5% and 19% for predicting no change", "least_change_taken_as_resolved": "7%"}, "dielectric constant κ": {"bar": "missed, with an error in a change of 37% (45% among films), against a bar of 15% and 90% for predicting no change", "least_change_taken_as_resolved": "57%"}, "Tauc gap": {"bar": "missed, with an error in a change of 23%, against a bar of 9% and 39% for predicting no change", "least_change_taken_as_resolved": "26%"}, "mean bond length": {"bar": "missed, with an error in a change of 2.7% among films, against a bar of 2% and 22% for predicting no change", "least_change_taken_as_resolved": "4%"}, "mean coordination number": {"bar": "missed, with an error in a change of 13% (15% among films), against a bar of 10% and 69% for predicting no change", "least_change_taken_as_resolved": "17%"}}}, "density_g_per_cm3": {"mean": 5.678, "standard_error": 0.04, "cells": 6}, "youngs_modulus_gpa": {"mean": 54.421, "standard_error": 3.177, "cells": 5}, "refractive_index": {"mean": 2.163, "standard_error": 0.027, "cells": 4}, "static_dielectric_constant": {"mean": 21.309, "standard_error": 1.319, "cells": 4}, "tauc_gap_ev": {"mean": 3.662, "standard_error": 0.123, "cells": 4}, "mean_coordination": {"mean": 4.66, "standard_error": 0.041, "cells": 6}, "mean_bond_length_angstrom": {"mean": 1.983, "standard_error": 0.005, "cells": 6}, "formation_energy_ev_per_atom": {"mean": -1.82, "standard_error": 0.012, "cells": 6}, "reuss_lower_bound_on_youngs_modulus_gpa": 49.636, "neighbours": {"Hf": {"O": {"number": 6.826, "median_distance_angstrom": 2.128}}, "Nb": {"O": {"number": 5.85, "median_distance_angstrom": 1.976}}, "O": {"Hf": {"number": 0.391, "median_distance_angstrom": 2.128}, "Nb": {"number": 0.582, "median_distance_angstrom": 1.976}, "Te": {"number": 1.241, "median_distance_angstrom": 1.941}}, "Te": {"O": {"number": 3.898, "median_distance_angstrom": 1.941}}}, "spectrum": {"note": "Near and below the gap it includes the defect states that so fast a quench leaves.", "photon_energy_ev": [2.7, 3.2, 3.7, 4.2, 4.7, 5.2, 5.7, 6.2, 6.7], "epsilon_2": [0.0, 0.0, 0.033, 0.557, 1.789, 3.519, 4.826, 5.589, 5.612]}, "notes_on_the_results": {"remarks": ["Cell 3 gave no elastic constants. They came out unstable, which this method's noise can cause.", "HSE06's highest filled and lowest empty levels at Γ, which may be a defect's, lie 4.20, 3.81, 3.89, 3.65 eV apart in the cells. It puts the six levels on each side of the gap 0.92 eV further apart, on average, than r²SCAN does.", "Tauc's line is fitted to the cells' mean r²SCAN spectrum of independent electrons, raised by that much, where α is 30,000 to 200,000 cm⁻¹. α first reaches 10,000 cm⁻¹ at 3.85 eV and 100,000 cm⁻¹ at 4.50 eV.", "The cells' own indices are 2.110, 2.231, 2.132, 2.176, and those cells' mean density is 5.639 g/cm³."]}, "run_times": ["melt and quench on the learned potential PET-MAD-S 1.6 (with VASP's single points, to correct its pressure), 6 runs (96 to 103 atoms): 3,795 to 5,829 s each on 4 vCPUs (Intel Xeon).", "r²SCAN+rVV10 relaxation in VASP, 6 runs (96 to 103 atoms): 380 to 708 s each on 16 vCPUs (AMD EPYC, Intel Xeon).", "r²SCAN response to a field in VASP, 4 runs (96 to 103 atoms): 1,071 to 2,737 s each on 16 vCPUs (AMD EPYC, Intel Xeon).", "r²SCAN+rVV10 force constants in VASP, 4 runs (96 to 103 atoms): 558 to 661 s each on 16 vCPUs (AMD EPYC, Intel Xeon).", "r²SCAN+rVV10 elastic constants in VASP, 5 runs (96 to 103 atoms): 685 to 1,703 s each on 16 vCPUs (AMD EPYC, Intel Xeon).", "HSE06 levels in VASP, 4 runs (96 to 103 atoms): 208 to 260 s each on 16 vCPUs (AMD EPYC, Intel Xeon).", "r²SCAN optical spectrum in VASP, 4 runs (96 to 103 atoms): 620 to 1,016 s each on 16 vCPUs (AMD EPYC, Intel Xeon).", "r²SCAN+rVV10 elastic constants in VASP, with no result: 907 s on 16 vCPUs (Intel Xeon)."]}